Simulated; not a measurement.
{"material": "amorphous Ta₀.₆Hf₀.₄O₂.₃ on Si", "family": "amorphous insulators on silicon, germanium and other cubic channels", "design": {"channel": "Si", "host": "Ta", "guest": "Hf", "share": 0.4, "nitrogen": 0}, "what": "one periodic stack of amorphous Ta₀.₆Hf₀.₄O₂.₃ and Si(001), with two interfaces", "formula": "Hf13Ta20O92Si88", "method": "A stack is periodic, with two abrupt interfaces on Si(001), and has no native oxide, interlayer, hydrogen or fixed charge. The insulator has just enough extra anions to take the electrons of the faces' cut bonds. The insulator was melted and quenched between the faces by the learned potential PET-MAD, with every mass set to 25 u, under restraints that keep the channel whole, its back bonds free of anions, the anions apart and the film unpolarised. Then r²SCAN relaxed it for up to about eight steps at one k-point, with the channel's inner planes held, and lined up the two sides by the potentials at their atoms. The insulator's edges are medians over 6 cells of the glass alone, which PET-MAD quenched and r²SCAN relaxed. They are from PBE0 with 1/ε∞ of exact exchange, in one snapshot of PET-MAD's zero-point and 300 K vibrations. The channel's edges are HSE06's at r²SCAN's lattice, with the valence edge raised as spin–orbit coupling raises r²SCAN's. The code is our DFT code, but for the channel's lattice and spin–orbit shift and the glass's ε∞, which are VASP's.", "check_against_measurements": {"summary": "This method failed its check, against internal photoemission from one group on 12 channels and photoemission from seven groups on silicon. Between channels, a change in the insulator's conduction edge over the channel's valence edge was 0.68 eV off (root mean square), where 0.5 was allowed and predicting no change gives 0.70. A change of insulator was 0.69 eV off for electrons, against 0.64, and 0.87 for holes, against 0.92. Without silica, both were about twice as far off as predicting no change. Against internal photoemission, the conduction edges of insulators other than silica lay 0.5 eV too low on silicon, on average, and 0.5 eV too high on germanium. Barriers for holes were 0.7 eV too high on average, and Al₂O₃'s and HfO₂'s on silicon 0.9 to 2.3 eV too high. Nine of the alloy channels weren't compared, SiGe among them. The channel's gap, which the barrier for electrons subtracts, is unchecked, as are the density, the permittivity and the bonds.", "properties": {}}, "caveats": ["The potential feels no long-range field, and it sets where the ions near the interface end up, and so the interface's dipole. Melting eight pairs again in r²SCAN moved their mean barriers by up to 0.7 eV, and the standard errors leave that out.", "A stack has a gap if r²SCAN gives it over 0.3 eV at its one k-point. The others are averaged in, and the mean is unsound if they are the majority.", "By our own rule, a cell is partly crystallised if its cations' strongest Bragg peak is over half a perfect crystal's. Glassy ones have 0.15 to 0.4 of it, and some lie between.", "The hybrid's gaps of these glasses can miss those of real films by about 2 eV either way. Silica's is 9.9 eV against a measured 8.9 (Afanas'ev and Stesmans, 2000)."], "against_photoemission": "This very pair wasn't compared. In the check's Ta₂O₅ on Si, the barrier for holes is 0.53 eV above one group's measured value. This design may miss by another amount.", "this_stack": {"electron_barrier_ev": 0.794, "hole_barrier_ev": 3.724, "r2scan_gap_at_one_k_point_ev": 0.932}, "mean_of_all_stacks": {"electron_barrier_ev": 0.899, "hole_barrier_ev": 3.616, "percent_with_a_gap": 100.0}, "partly_crystallised": false, "strongest_bragg_peak_of_the_cations": 0.255, "mean_atom_of_the_channel_faces": {"bonds_to_insulator_anions": 2.062, "bonds_to_insulator_cations": 0.0, "bonds_along_the_face": 0.0, "share_with_under_four_bonds": 0.0}, "largest_force_left_ev_angstrom": 0.403, "quench_ps": 13.8, "structure_from_learned_potential": {"lattice_angstrom": [[10.88, 0.0, 0.0], [0.0, 10.88, 0.0], [0.0, 0.0, 32.889]], "sites_fractional": [["Si", 0.0088, 0.0229, 0.4107], ["Si", 0.2222, 0.2195, 0.4134], ["Si", 0.9707, 0.4738, 0.4119], ["Si", 0.2773, 0.7764, 0.4137], ["Si", 0.4811, 0.9841, 0.4147], ["Si", 0.7689, 0.2699, 0.409], ["Si", 0.5243, 0.5125, 0.4181], ["Si", 0.7199, 0.7312, 0.4168], ["Si", 0.1239, 0.3728, 0.3734], ["Si", 0.3729, 0.1236, 0.3727], ["Si", 0.1235, 0.8746, 0.3737], ["Si", 0.3791, 0.6221, 0.3755], ["Si", 0.6235, 0.3791, 0.3715], ["Si", 0.8743, 0.1283, 0.3684], ["Si", 0.622, 0.8745, 0.3735], ["Si", 0.8684, 0.6276, 0.3745], ["Si", 0.0022, 0.2525, 0.3294], ["Si", 0.2486, 0.9983, 0.3309], ["Si", 0.9987, 0.7486, 0.3325], ["Si", 0.2509, 0.5008, 0.3329], ["Si", 0.4984, 0.2501, 0.3317], ["Si", 0.7473, 0.9977, 0.3311], ["Si", 0.4989, 0.7481, 0.3316], ["Si", 0.7498, 0.5023, 0.3306], ["Si", 0.125, 0.125, 0.2894], ["Si", 0.375, 0.375, 0.2894], ["Si", 0.125, 0.625, 0.2894], ["Si", 0.375, 0.875, 0.2894], ["Si", 0.625, 0.125, 0.2894], ["Si", 0.875, 0.375, 0.2894], ["Si", 0.625, 0.625, 0.2894], ["Si", 0.875, 0.875, 0.2894], ["Si", 0.0, 0.0, 0.2481], ["Si", 0.25, 0.25, 0.2481], ["Si", 0.0, 0.5, 0.2481], ["Si", 0.25, 0.75, 0.2481], ["Si", 0.5, 0.0, 0.2481], ["Si", 0.75, 0.25, 0.2481], ["Si", 0.5, 0.5, 0.2481], ["Si", 0.75, 0.75, 0.2481], ["Si", 0.125, 0.375, 0.2067], ["Si", 0.375, 0.125, 0.2067], ["Si", 0.125, 0.875, 0.2067], ["Si", 0.375, 0.625, 0.2067], ["Si", 0.625, 0.375, 0.2067], ["Si", 0.875, 0.125, 0.2067], ["Si", 0.625, 0.875, 0.2067], ["Si", 0.875, 0.625, 0.2067], ["Si", 0.0, 0.25, 0.1654], ["Si", 0.25, 0.0, 0.1654], ["Si", 0.0, 0.75, 0.1654], ["Si", 0.25, 0.5, 0.1654], ["Si", 0.5, 0.25, 0.1654], ["Si", 0.75, 0.0, 0.1654], ["Si", 0.5, 0.75, 0.1654], ["Si", 0.75, 0.5, 0.1654], ["Si", 0.125, 0.125, 0.124], ["Si", 0.375, 0.375, 0.124], ["Si", 0.125, 0.625, 0.124], ["Si", 0.375, 0.875, 0.124], ["Si", 0.625, 0.125, 0.124], ["Si", 0.875, 0.375, 0.124], ["Si", 0.625, 0.625, 0.124], ["Si", 0.875, 0.875, 0.124], ["Si", 0.0046, 0.994, 0.0817], ["Si", 0.2565, 0.2454, 0.0864], ["Si", 0.9977, 0.5032, 0.0814], ["Si", 0.2485, 0.7515, 0.0801], ["Si", 0.5079, 0.9926, 0.0815], ["Si", 0.7531, 0.246, 0.082], ["Si", 0.4959, 0.5021, 0.084], ["Si", 0.7505, 0.7496, 0.0818], ["Si", 0.1348, 0.3713, 0.0476], ["Si", 0.3809, 0.1257, 0.0446], ["Si", 0.1267, 0.8745, 0.0348], ["Si", 0.379, 0.6278, 0.0401], ["Si", 0.6157, 0.3698, 0.0449], ["Si", 0.8795, 0.1172, 0.0409], ["Si", 0.6395, 0.8775, 0.0378], ["Si", 0.8741, 0.6305, 0.0372], ["Si", 0.0446, 0.2203, 0.0078], ["Si", 0.2523, 0.0244, 0.9998], ["Si", 0.9676, 0.7847, 0.9918], ["Si", 0.2677, 0.4765, 0.0045], ["Si", 0.473, 0.2701, 0.0006], ["Si", 0.7777, 0.0139, 0.9848], ["Si", 0.5309, 0.725, 0.9983], ["Si", 0.7212, 0.5074, 0.0053], ["Hf", 0.5538, 0.6336, 0.9092], ["Hf", 0.6055, 0.0023, 0.8384], ["O", 0.7125, 0.5746, 0.6853], ["O", 0.8267, 0.7777, 0.5427], ["O", 0.9297, 0.475, 0.9224], ["O", 0.4634, 0.637, 0.6971], ["O", 0.2475, 0.1639, 0.681], ["O", 0.83, 0.4838, 0.563], ["O", 0.4883, 0.7556, 0.9518], ["O", 0.512, 0.7808, 0.7598], ["Ta", 0.1866, 0.1352, 0.735], ["Ta", 0.8529, 0.3042, 0.9384], ["O", 0.0708, 0.2548, 0.8285], ["O", 0.2209, 0.6409, 0.8907], ["O", 0.3601, 0.2084, 0.7469], ["O", 0.3223, 0.4595, 0.7468], ["O", 0.1129, 0.854, 0.6591], ["O", 0.8881, 0.3971, 0.8204], ["O", 0.8699, 0.3702, 0.4258], ["Ta", 0.7503, 0.3393, 0.5747], ["O", 0.6624, 0.8357, 0.8279], ["Hf", 0.6163, 0.7323, 0.7022], ["O", 0.2344, 0.0949, 0.876], ["O", 0.9775, 0.2009, 0.8979], ["O", 0.3129, 0.6744, 0.7989], ["O", 0.9266, 0.6755, 0.624], ["Ta", 0.2662, 0.9953, 0.8319], ["O", 0.7232, 0.0138, 0.5203], ["O", 0.7672, 0.081, 0.698], ["O", 0.0811, 0.616, 0.5436], ["Ta", 0.0894, 0.5753, 0.921], ["O", 0.6809, 0.0288, 0.6018], ["O", 0.4816, 0.1321, 0.6354], ["O", 0.5065, 0.9263, 0.8882], ["O", 0.8049, 0.1437, 0.9566], ["O", 0.9687, 0.7756, 0.7171], ["Hf", 0.8698, 0.2164, 0.8436], ["O", 0.5313, 0.5417, 0.7745], ["O", 0.9979, 0.624, 0.868], ["O", 0.0945, 0.279, 0.7453], ["Ta", 0.7289, 0.1623, 0.7485], ["O", 0.3003, 0.284, 0.9103], ["O", 0.226, 0.7075, 0.7239], ["O", 0.736, 0.7357, 0.7502], ["O", 0.0236, 0.5266, 0.4552], ["O", 0.5798, 0.3748, 0.5777], ["O", 0.9314, 0.9799, 0.4498], ["O", 0.2533, 0.5021, 0.4943], ["Ta", 0.8847, 0.8716, 0.4941], ["O", 0.7265, 0.6242, 0.9], ["O", 0.5125, 0.4563, 0.9131], ["O", 0.9157, 0.9572, 0.6157], ["Ta", 0.6168, 0.6873, 0.8034], ["O", 0.4906, 0.206, 0.5213], ["O", 0.8733, 0.8966, 0.9764], ["O", 0.2899, 0.9559, 0.7301], ["O", 0.1149, 0.1205, 0.4246], ["O", 0.7518, 0.4047, 0.97], ["Hf", 0.8443, 0.526, 0.8685], ["Hf", 0.4606, 0.3583, 0.7742], ["O", 0.2314, 0.7234, 0.4572], ["O", 0.3126, 0.3298, 0.5539], ["Hf", 0.1639, 0.6708, 0.8331], ["O", 0.0175, 0.736, 0.7959], ["O", 0.9499, 0.5155, 0.7498], ["O", 0.7779, 0.3331, 0.8844], ["Ta", 0.4114, 0.2262, 0.6803], ["O", 0.1885, 0.5227, 0.9658], ["O", 0.5399, 0.1146, 0.7084], ["Ta", 0.1294, 0.6175, 0.4883], ["O", 0.6155, 0.264, 0.779], ["O", 0.5255, 0.6481, 0.8501], ["O", 0.065, 0.0157, 0.7238], ["O", 0.728, 0.3412, 0.6367], ["O", 0.5065, 0.2109, 0.9554], ["O", 0.527, 0.1482, 0.8836], ["Ta", 0.4536, 0.3096, 0.8908], ["Hf", 0.9166, 0.823, 0.6551], ["O", 0.6251, 0.6079, 0.9845], ["Ta", 0.4992, 0.0317, 0.9324], ["Hf", 0.9166, 0.643, 0.5664], ["Ta", 0.6305, 0.1364, 0.4945], ["O", 0.4852, 0.4412, 0.4593], ["O", 0.8662, 0.2051, 0.5859], ["Ta", 0.1431, 0.8549, 0.7124], ["O", 0.863, 0.1689, 0.783], ["O", 0.3776, 0.881, 0.4262], ["Hf", 0.6374, 0.0151, 0.6607], ["O", 0.7261, 0.2639, 0.5247], ["O", 0.6228, 0.6218, 0.4292], ["O", 0.1255, 0.4156, 0.8902], ["O", 0.1878, 0.8535, 0.8436], ["O", 0.4272, 0.9908, 0.8089], ["O", 0.0102, 0.7636, 0.4858], ["O", 0.0223, 0.7109, 0.9526], ["Ta", 0.6818, 0.4082, 0.6856], ["O", 0.95, 0.9892, 0.533], ["O", 0.5244, 0.3587, 0.7056], ["O", 0.3724, 0.3773, 0.9902], ["Ta", 0.8998, 0.6752, 0.7627], ["Ta", 0.3687, 0.6218, 0.7462], ["O", 0.7337, 0.84, 0.6656], ["Hf", 0.4419, 0.2659, 0.5868], ["Ta", 0.1374, 0.2524, 0.8818], ["O", 0.6419, 0.9892, 0.9597], ["Ta", 0.0284, 0.3922, 0.7842], ["O", 0.7624, 0.7952, 0.4588], ["O", 0.145, 0.1244, 0.9865], ["O", 0.3493, 0.9986, 0.961], ["O", 0.7772, 0.3261, 0.7224], ["O", 0.4261, 0.3421, 0.8358], ["O", 0.1376, 0.4936, 0.8064], ["Hf", 0.3637, 0.3558, 0.4962], ["O", 0.5336, 0.0367, 0.4577], ["O", 0.5224, 0.8927, 0.69], ["O", 0.2768, 0.2571, 0.4573], ["O", 0.1825, 0.0744, 0.7921], ["Hf", 0.4734, 0.9703, 0.7445], ["O", 0.9998, 0.3033, 0.9695], ["O", 0.3847, 0.3417, 0.6396], ["O", 0.6379, 0.0237, 0.7746], ["Ta", 0.8355, 0.0403, 0.5738], ["O", 0.7054, 0.205, 0.4479], ["O", 0.7824, 0.6163, 0.8117], ["O", 0.7582, 0.0814, 0.8548]]}, "structure_after_r2scan": {"lattice_angstrom": [[10.88, 0.0, 0.0], [0.0, 10.88, 0.0], [0.0, 0.0, 32.889]], "sites_fractional": [["Si", 0.0148, 0.0163, 0.4127], ["Si", 0.2224, 0.2183, 0.4128], ["Si", 0.9748, 0.4765, 0.4109], ["Si", 0.2747, 0.7806, 0.4147], ["Si", 0.4809, 0.983, 0.4129], ["Si", 0.7725, 0.2727, 0.4101], ["Si", 0.5294, 0.5137, 0.4166], ["Si", 0.7229, 0.7319, 0.4152], ["Si", 0.125, 0.372, 0.3733], ["Si", 0.373, 0.124, 0.3723], ["Si", 0.1266, 0.8756, 0.3728], ["Si", 0.3767, 0.6224, 0.3776], ["Si", 0.626, 0.3774, 0.3714], ["Si", 0.8748, 0.1231, 0.3718], ["Si", 0.6224, 0.8736, 0.3728], ["Si", 0.8715, 0.6288, 0.3739], ["Si", 0.9997, 0.2496, 0.3304], ["Si", 0.2497, 0.9993, 0.3302], ["Si", 0.0003, 0.7498, 0.3318], ["Si", 0.2515, 0.501, 0.3329], ["Si", 0.4992, 0.2501, 0.3313], ["Si", 0.7481, 0.9984, 0.3312], ["Si", 0.4969, 0.7467, 0.3318], ["Si", 0.7513, 0.5023, 0.3304], ["Si", 0.125, 0.125, 0.2894], ["Si", 0.375, 0.375, 0.2894], ["Si", 0.125, 0.625, 0.2894], ["Si", 0.375, 0.875, 0.2894], ["Si", 0.625, 0.125, 0.2894], ["Si", 0.875, 0.375, 0.2894], ["Si", 0.625, 0.625, 0.2894], ["Si", 0.875, 0.875, 0.2894], ["Si", 0.0, 0.0, 0.2481], ["Si", 0.25, 0.25, 0.2481], ["Si", 0.0, 0.5, 0.2481], ["Si", 0.25, 0.75, 0.2481], ["Si", 0.5, 0.0, 0.2481], ["Si", 0.75, 0.25, 0.2481], ["Si", 0.5, 0.5, 0.2481], ["Si", 0.75, 0.75, 0.2481], ["Si", 0.125, 0.375, 0.2067], ["Si", 0.375, 0.125, 0.2067], ["Si", 0.125, 0.875, 0.2067], ["Si", 0.375, 0.625, 0.2067], ["Si", 0.625, 0.375, 0.2067], ["Si", 0.875, 0.125, 0.2067], ["Si", 0.625, 0.875, 0.2067], ["Si", 0.875, 0.625, 0.2067], ["Si", 0.0, 0.25, 0.1654], ["Si", 0.25, 0.0, 0.1654], ["Si", 0.0, 0.75, 0.1654], ["Si", 0.25, 0.5, 0.1654], ["Si", 0.5, 0.25, 0.1654], ["Si", 0.75, 0.0, 0.1654], ["Si", 0.5, 0.75, 0.1654], ["Si", 0.75, 0.5, 0.1654], ["Si", 0.125, 0.125, 0.124], ["Si", 0.375, 0.375, 0.124], ["Si", 0.125, 0.625, 0.124], ["Si", 0.375, 0.875, 0.124], ["Si", 0.625, 0.125, 0.124], ["Si", 0.875, 0.375, 0.124], ["Si", 0.625, 0.625, 0.124], ["Si", 0.875, 0.875, 0.124], ["Si", 0.0022, 0.9965, 0.0813], ["Si", 0.2538, 0.2489, 0.0862], ["Si", 0.9958, 0.5055, 0.0813], ["Si", 0.2472, 0.7522, 0.0799], ["Si", 0.5068, 0.9942, 0.0815], ["Si", 0.7523, 0.2474, 0.0818], ["Si", 0.4945, 0.5027, 0.0835], ["Si", 0.7485, 0.752, 0.0812], ["Si", 0.1323, 0.3755, 0.0469], ["Si", 0.3797, 0.1284, 0.0449], ["Si", 0.1242, 0.8762, 0.0346], ["Si", 0.3775, 0.6298, 0.0391], ["Si", 0.615, 0.3711, 0.0438], ["Si", 0.8779, 0.1205, 0.0398], ["Si", 0.6372, 0.8821, 0.0361], ["Si", 0.8727, 0.633, 0.0363], ["Si", 0.0426, 0.2243, 0.0076], ["Si", 0.2485, 0.0284, 0.0009], ["Si", 0.9656, 0.7876, 0.9913], ["Si", 0.2653, 0.4791, 0.0039], ["Si", 0.4685, 0.2732, 0.0004], ["Si", 0.7695, 0.0098, 0.9865], ["Si", 0.5291, 0.7287, 0.9977], ["Si", 0.7192, 0.5112, 0.0044], ["Hf", 0.556, 0.6373, 0.9098], ["Hf", 0.6041, 0.0119, 0.838], ["O", 0.7592, 0.597, 0.7061], ["O", 0.8039, 0.782, 0.5437], ["O", 0.9312, 0.4808, 0.9206], ["O", 0.5107, 0.6264, 0.698], ["O", 0.2601, 0.1792, 0.6825], ["O", 0.84, 0.4889, 0.5573], ["O", 0.4889, 0.7627, 0.9507], ["O", 0.5169, 0.7808, 0.761], ["Ta", 0.198, 0.1345, 0.7357], ["Ta", 0.8494, 0.3029, 0.9386], ["O", 0.0747, 0.2555, 0.8285], ["O", 0.2196, 0.6467, 0.8882], ["O", 0.3804, 0.1988, 0.7479], ["O", 0.3372, 0.4646, 0.7437], ["O", 0.1213, 0.8698, 0.6568], ["O", 0.8935, 0.4031, 0.8202], ["O", 0.8738, 0.3741, 0.4251], ["Ta", 0.7628, 0.355, 0.5798], ["O", 0.6599, 0.8444, 0.8324], ["Hf", 0.6365, 0.7545, 0.7069], ["O", 0.2255, 0.0925, 0.8768], ["O", 0.9751, 0.2064, 0.8973], ["O", 0.3119, 0.67, 0.7944], ["O", 0.9416, 0.7009, 0.6139], ["Ta", 0.2791, 0.9944, 0.8346], ["O", 0.719, 0.0004, 0.5158], ["O", 0.7798, 0.0824, 0.6975], ["O", 0.0972, 0.5922, 0.5439], ["Ta", 0.0888, 0.5813, 0.9199], ["O", 0.679, 0.0389, 0.5996], ["O", 0.4879, 0.1401, 0.6343], ["O", 0.4698, 0.944, 0.8835], ["O", 0.7983, 0.1466, 0.9566], ["O", 0.978, 0.7741, 0.712], ["Hf", 0.8728, 0.2236, 0.8434], ["O", 0.5392, 0.5447, 0.7769], ["O", 0.9993, 0.6278, 0.8652], ["O", 0.1085, 0.2796, 0.7457], ["Ta", 0.739, 0.1711, 0.7464], ["O", 0.3052, 0.2844, 0.9071], ["O", 0.2566, 0.7177, 0.7155], ["O", 0.7481, 0.7767, 0.7558], ["O", 0.0257, 0.5314, 0.4545], ["O", 0.5916, 0.3754, 0.575], ["O", 0.9497, 0.9605, 0.4527], ["O", 0.2651, 0.5092, 0.4869], ["Ta", 0.8682, 0.8743, 0.4982], ["O", 0.7271, 0.63, 0.8974], ["O", 0.5154, 0.4608, 0.913], ["O", 0.9097, 0.9828, 0.6146], ["Ta", 0.6196, 0.6978, 0.8054], ["O", 0.4983, 0.2087, 0.5205], ["O", 0.8708, 0.8975, 0.9751], ["O", 0.2974, 0.9612, 0.7279], ["O", 0.1171, 0.1192, 0.4261], ["O", 0.7512, 0.4109, 0.9682], ["Hf", 0.8462, 0.5292, 0.8676], ["Hf", 0.4709, 0.3646, 0.7749], ["O", 0.2115, 0.7424, 0.4581], ["O", 0.3249, 0.3418, 0.5521], ["Hf", 0.1636, 0.6697, 0.8306], ["O", 0.0189, 0.7258, 0.7899], ["O", 0.9553, 0.5113, 0.7486], ["O", 0.777, 0.3374, 0.8833], ["Ta", 0.4235, 0.2412, 0.6783], ["O", 0.1875, 0.5265, 0.9643], ["O", 0.5578, 0.1329, 0.7053], ["Ta", 0.133, 0.6161, 0.4887], ["O", 0.6284, 0.2779, 0.7768], ["O", 0.5224, 0.6565, 0.8506], ["O", 0.0754, 0.0163, 0.7246], ["O", 0.7288, 0.4129, 0.6373], ["O", 0.5005, 0.2129, 0.9544], ["O", 0.5401, 0.1531, 0.884], ["Ta", 0.4615, 0.3119, 0.8913], ["Hf", 0.9275, 0.8397, 0.6487], ["O", 0.6232, 0.6112, 0.9825], ["Ta", 0.4919, 0.0351, 0.932], ["Hf", 0.926, 0.653, 0.557], ["Ta", 0.6336, 0.1336, 0.4936], ["O", 0.4972, 0.4387, 0.4581], ["O", 0.8709, 0.2281, 0.5992], ["Ta", 0.1484, 0.8545, 0.71], ["O", 0.8746, 0.188, 0.78], ["O", 0.379, 0.8817, 0.4278], ["Hf", 0.6493, 0.022, 0.6596], ["O", 0.7439, 0.2231, 0.5382], ["O", 0.6269, 0.6229, 0.4285], ["O", 0.1279, 0.4191, 0.8897], ["O", 0.1915, 0.8537, 0.8365], ["O", 0.435, 0.0013, 0.8062], ["O", 0.9917, 0.7479, 0.5016], ["O", 0.0214, 0.7166, 0.951], ["Ta", 0.6846, 0.446, 0.6902], ["O", 0.9389, 0.0033, 0.5341], ["O", 0.5302, 0.3714, 0.7057], ["O", 0.3681, 0.3789, 0.9883], ["Ta", 0.8957, 0.675, 0.757], ["Ta", 0.3852, 0.6271, 0.7441], ["O", 0.7432, 0.8468, 0.6641], ["Hf", 0.4511, 0.2698, 0.5837], ["Ta", 0.1372, 0.2554, 0.8818], ["O", 0.6398, 0.9883, 0.9543], ["Ta", 0.0314, 0.3921, 0.7828], ["O", 0.7657, 0.7973, 0.4572], ["O", 0.1436, 0.1292, 0.9861], ["O", 0.3445, 0.0011, 0.9619], ["O", 0.7756, 0.3303, 0.7159], ["O", 0.4384, 0.3426, 0.8355], ["O", 0.1432, 0.4907, 0.8053], ["Hf", 0.3696, 0.3619, 0.4933], ["O", 0.54, 0.044, 0.4545], ["O", 0.5355, 0.9081, 0.6931], ["O", 0.2823, 0.2596, 0.4559], ["O", 0.2049, 0.0802, 0.7935], ["Hf", 0.4754, 0.0027, 0.7434], ["O", 0.9972, 0.3061, 0.9686], ["O", 0.399, 0.3525, 0.6367], ["O", 0.6438, 0.0376, 0.7741], ["Ta", 0.8285, 0.0741, 0.572], ["O", 0.7165, 0.2219, 0.4536], ["O", 0.7809, 0.6182, 0.8088], ["O", 0.7624, 0.0882, 0.8502]]}, "definitions": "The barrier for holes is the channel's valence edge less the insulator's, and that for electrons is the insulator's conduction edge less the channel's. By our own rule, the glass's valence edge passes over one filled level for every 20 anions, which in oxides usually puts it 0.2 to 0.7 eV under the highest, and with nitrogen can put it further. Its conduction edge passes over up to as many empty levels that are spread over fewer than ten atoms.", "run_times": ["r²SCAN and HSE06 on the channel's crystal in our DFT code (8 atoms): 26 s on 16 vCPUs (Intel Xeon).", "melt, quench and vibrations of the glass with PET-MAD, 6 runs (99 atoms): 2,014 to 2,420 s each on 4 vCPUs (AMD EPYC).", "r²SCAN relaxation of the glass in our DFT code, 6 runs (99 atoms): 110 to 450 s each on 16 vCPUs (AMD EPYC, Intel Xeon).", "levels of the glass in our DFT code, once with HSE06 and twice with dielectric-dependent PBE0, 6 runs (99 atoms): 310 to 580 s each on 16 vCPUs (AMD EPYC, Intel Xeon).", "melt and quench of the insulator on the channel with PET-MAD, 10 runs (213 atoms): 583 to 1,486 s each on 16 vCPUs (AMD EPYC, Intel Xeon).", "r²SCAN relaxation of the stack in our DFT code, 10 runs (213 atoms): 142 to 444 s each on 16 vCPUs (AMD EPYC, Intel Xeon)."]}